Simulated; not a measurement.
{"formula": "Sc2ZrFe9", "space_group": "R-3m", "property": "magnetic moments under pressure", "method": {"name": "r²SCAN, from cells of slightly less and more volume with the shape and atoms relaxed, at 0 K", "program": "dft", "known_error": "In our tests of r²SCAN on three strongly magnetic metals, the net moment's fall with pressure was within 12% of the measured one in two of them, but three times too small in YFe₂, and in 29 crystals whose d ln m/d ln V was 1 or more, another meta-GGA found no magnetic order in half, and typically differed by a factor of two in the rest."}, "notes": ["The remaining notes are on the crystal's structure and ground state.", "r²SCAN puts the magnetic metals Cr, Fe and Co too low in energy beside many of their compounds, so one that has been made can seem unstable, most of all where that element is among its competing phases.", "r²SCAN can give a metal moments that are too large, or that the real one lacks, and can choose the wrong order."], "structure": {"cell": {"a": 4.96, "c": 23.985}, "sites": [["Sc", "6c", 0, 0, 0.1433], ["Zr", "3a", 0, 0, 0], ["Fe", "3b", 0, 0, 0.5], ["Fe", "6c", 0, 0, 0.3329], ["Fe", "18h", 0.1663, 0.8337, 0.2504]], "relaxed_in": "r²SCAN", "starting_structure": "a calculated one from the Alexandria database"}, "values": {"log_moment_slope_with_log_volume": 0.85, "hydrostatic_bulk_modulus_GPa": 133}, "ground_state": {"method": "r²SCAN", "program": "dft", "energy_above_hull_meV_per_atom": 46, "magnetic_order": "ferrimagnetic"}, "notes_on_the_results": {"notes": ["With 2% less and more volume (steps of 0.02 in ln V), and the shape and atoms relaxed, in the same magnetic order, the pressure changes by +2.77 and −2.54 GPa, which is a bulk modulus of 133 GPa. Each 1% of volume changes a by 0.34% and c by 0.31%.", "The integral of the spin density's size, which is 2.34 μB per atom, changes by −1.71% when squeezed and by +1.67% when stretched, so d ln m/d ln V is 0.85. The net moment changes by −0.199 and +0.194 μB per formula unit."]}, "run_times": {"this_property": ["r²SCAN relaxation in a fixed cell, 7 runs (12 atoms, 500 k-points, spin-polarised): from 11 s to 40 s (both of those: 2 steps) on 16 vCPUs, summing to 2.5 min."]}}